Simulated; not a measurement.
{"material": "amorphous Al₁O₁.₀₉N₀.₂₇ on 4H-SiC", "family": "amorphous insulators on GaN and silicon carbide", "design": {"channel": "4H-SiC", "host": "Al", "guest": "Al", "share": 0.4, "nitrogen": 0.2}, "what": "one periodic stack of amorphous Al₁O₁.₀₉N₀.₂₇ and 4H-SiC(0001), with two interfaces", "formula": "Al50C120H24N16O63Si120", "method": "Quenched from the melt with the learned potential PET-MAD, and partly relaxed in r²SCAN with the channel's inner planes held. The barriers use this stack's line-up, HSE06 edges for the channel, and dielectric-dependent PBE0 edges for the vibrating glass. The channel is two mirrored halves, whose backs are capped with hydrogen and face each other across a gap.", "check_against_measurements": {"summary": "Barriers for holes were compared with 18 photoemission values from three groups, mostly of simple oxides on GaN. A change of insulator within one group's values was 0.63 eV off, against 1.03 eV for predicting no change, but among the metal oxides alone it was hardly better than predicting no change. Barriers for electrons failed the same check (1.6 eV off, no better than no change), and oxynitrides, the interface's own dipole and the other properties are unchecked.", "properties": {"barrier for holes": {"bar": "missed, with an error in a change of 0.63 eV, where 0.5 was allowed and predicting no change gives 1.03", "least_change_taken_as_resolved": "0.65 eV"}}, "failed": {"barrier for electrons": "an error in a change of 1.63 eV, against a bar of 0.50 and 1.60 for predicting no change"}}, "known_limit": "Against 12 measured cases on GaN and SiC, ten of this method's conduction edges were within about 0.8 eV, as often high as low. MgO's was about 3 eV too low, and that of an oxide of Al and Ti 1.5 eV too high. So a change in the barrier for electrons between insulators was no better than predicting none.", "caveats": ["By our own rule, a cell is partly crystallised if its cations' strongest Bragg peak is over half a perfect crystal's. Glassy ones have 0.15 to 0.4 of it, and some lie between.", "The hybrid's gaps of these glasses can miss those of real films by about 2 eV either way. Silica's is 9.9 eV against a measured 8.9 (Afanas'ev and Stesmans, 2000), and MgO's barriers on GaN are 2.3 eV for holes and 0.1 for electrons, against a measured 1.2 and 2.8 (Supardan and colleagues, 2019)."], "against_photoemission": "This very pair wasn't compared. In the check's Al₂O₃ on 4H-SiC, the insulator's conduction edge over the channel's valence edge is 0.82 eV below one group's measured value, and the barrier for holes is 0.71 eV above one group's measured value. Nitrogen moves the valence edge, and this design may miss by another amount.", "quench_ps": 13.8, "partly_crystallised": false, "strongest_bragg_peak_of_the_cations": 0.293, "barriers_ev": {"electrons": 0.521, "holes": 2.27}, "r2scan_gap_at_one_k_point_ev": 2.602, "largest_force_left_ev_angstrom": 0.084, "structure_from_learned_potential": {"lattice_angstrom": [[9.228, 5.328, 0.0], [-9.228, 5.328, 0.0], [0.0, 0.0, 44.852]], "sites_fractional": [["Si", 0.9982, 0.5008, 0.6099], ["Si", 0.168, 0.8373, 0.6117], ["Si", 0.0072, 0.0058, 0.6125], ["Si", 0.1689, 0.343, 0.6118], ["Si", 0.3311, 0.6706, 0.6107], ["Si", 0.339, 0.1767, 0.6132], ["Si", 0.5015, 0.507, 0.6094], ["Si", 0.6767, 0.8393, 0.6114], ["Si", 0.5025, 0.9973, 0.6149], ["Si", 0.6641, 0.3371, 0.6109], ["Si", 0.834, 0.6685, 0.6099], ["Si", 0.8413, 0.171, 0.612], ["C", 0.1663, 0.671, 0.5968], ["C", 0.3374, 0.0049, 0.5997], ["C", 0.1708, 0.1738, 0.5986], ["C", 0.3342, 0.5057, 0.5967], ["C", 0.5032, 0.8348, 0.5981], ["C", 0.5011, 0.3385, 0.5964], ["C", 0.6698, 0.6708, 0.5963], ["C", 0.8406, 0.0059, 0.5971], ["C", 0.6684, 0.1682, 0.5999], ["C", 0.8321, 0.5012, 0.5963], ["C", 0.0024, 0.8375, 0.5976], ["C", 0.0018, 0.3366, 0.5964], ["Si", 0.1667, 0.6676, 0.5547], ["Si", 0.3345, 0.001, 0.5561], ["Si", 0.1672, 0.168, 0.5557], ["Si", 0.3331, 0.5008, 0.5547], ["Si", 0.5005, 0.8337, 0.5555], ["Si", 0.4999, 0.3339, 0.5547], ["Si", 0.6671, 0.6674, 0.5545], ["Si", 0.835, 0.0013, 0.5551], ["Si", 0.6666, 0.1664, 0.556], ["Si", 0.8327, 0.4999, 0.5545], ["Si", 0.0005, 0.8343, 0.5551], ["Si", 0.0001, 0.3333, 0.5547], ["C", 0.1667, 0.5, 0.5409], ["C", 0.3333, 0.8333, 0.5409], ["C", 0.1667, 1.0, 0.5409], ["C", 0.3333, 0.3333, 0.5409], ["C", 0.5, 0.6667, 0.5409], ["C", 0.5, 0.1667, 0.5409], ["C", 0.6667, 0.5, 0.5409], ["C", 0.8333, 0.8333, 0.5409], ["C", 0.6667, 1.0, 0.5409], ["C", 0.8333, 0.3333, 0.5409], ["C", 0.0, 0.6667, 0.5409], ["C", 0.0, 0.1667, 0.5409], ["Si", 0.1667, 0.5, 0.4987], ["Si", 0.3333, 0.8333, 0.4987], ["Si", 0.1667, 1.0, 0.4987], ["Si", 0.3333, 0.3333, 0.4987], ["Si", 0.5, 0.6667, 0.4987], ["Si", 0.5, 0.1667, 0.4987], ["Si", 0.6667, 0.5, 0.4987], ["Si", 0.8333, 0.8333, 0.4987], ["Si", 0.6667, 1.0, 0.4987], ["Si", 0.8333, 0.3333, 0.4987], ["Si", 0.0, 0.6667, 0.4987], ["Si", 0.0, 0.1667, 0.4987], ["C", 0.1667, 0.6667, 0.4847], ["C", 0.3333, 0.0, 0.4847], ["C", 0.1667, 0.1667, 0.4847], ["C", 0.3333, 0.5, 0.4847], ["C", 0.5, 0.8333, 0.4847], ["C", 0.5, 0.3333, 0.4847], ["C", 0.6667, 0.6667, 0.4847], ["C", 0.8333, 0.0, 0.4847], ["C", 0.6667, 0.1667, 0.4847], ["C", 0.8333, 0.5, 0.4847], ["C", 0.0, 0.8333, 0.4847], ["C", 0.0, 0.3333, 0.4847], ["Si", 0.1667, 0.6667, 0.4426], ["Si", 0.3333, 0.0, 0.4426], ["Si", 0.1667, 0.1667, 0.4426], ["Si", 0.3333, 0.5, 0.4426], ["Si", 0.5, 0.8333, 0.4426], ["Si", 0.5, 0.3333, 0.4426], ["Si", 0.6667, 0.6667, 0.4426], ["Si", 0.8333, 0.0, 0.4426], ["Si", 0.6667, 0.1667, 0.4426], ["Si", 0.8333, 0.5, 0.4426], ["Si", 0.0, 0.8333, 0.4426], ["Si", 0.0, 0.3333, 0.4426], ["C", 1.0, 0.5, 0.4287], ["C", 0.1667, 0.8333, 0.4287], ["C", 0.0, 0.0, 0.4287], ["C", 0.1667, 0.3333, 0.4287], ["C", 0.3333, 0.6667, 0.4287], ["C", 0.3333, 0.1667, 0.4287], ["C", 0.5, 0.5, 0.4287], ["C", 0.6667, 0.8333, 0.4287], ["C", 0.5, 1.0, 0.4287], ["C", 0.6667, 0.3333, 0.4287], ["C", 0.8333, 0.6667, 0.4287], ["C", 0.8333, 0.1667, 0.4287], ["Si", 1.0, 0.5, 0.3864], ["Si", 0.1667, 0.8333, 0.3864], ["Si", 0.0, 0.0, 0.3864], ["Si", 0.1667, 0.3333, 0.3864], ["Si", 0.3333, 0.6667, 0.3864], ["Si", 0.3333, 0.1667, 0.3864], ["Si", 0.5, 0.5, 0.3864], ["Si", 0.6667, 0.8333, 0.3864], ["Si", 0.5, 1.0, 0.3864], ["Si", 0.6667, 0.3333, 0.3864], ["Si", 0.8333, 0.6667, 0.3864], ["Si", 0.8333, 0.1667, 0.3864], ["C", 0.1667, 0.6667, 0.3724], ["C", 0.3333, 0.0, 0.3724], ["C", 0.1667, 0.1667, 0.3724], ["C", 0.3333, 0.5, 0.3724], ["C", 0.5, 0.8333, 0.3724], ["C", 0.5, 0.3333, 0.3724], ["C", 0.6667, 0.6667, 0.3724], ["C", 0.8333, 0.0, 0.3724], ["C", 0.6667, 0.1667, 0.3724], ["C", 0.8333, 0.5, 0.3724], ["C", 0.0, 0.8333, 0.3724], ["C", 0.0, 0.3333, 0.3724], ["H", 0.1667, 0.6667, 0.3485], ["H", 0.3333, 0.0, 0.3485], ["H", 0.1667, 0.1667, 0.3485], ["H", 0.3333, 0.5, 0.3485], ["H", 0.5, 0.8333, 0.3485], ["H", 0.5, 0.3333, 0.3485], ["H", 0.6667, 0.6667, 0.3485], ["H", 0.8333, 0.0, 0.3485], ["H", 0.6667, 0.1667, 0.3485], ["H", 0.8333, 0.5, 0.3485], ["H", 0.0, 0.8333, 0.3485], ["H", 0.0, 0.3333, 0.3485], ["Si", 0.9991, 0.501, 0.0007], ["Si", 0.1704, 0.8361, 0.9966], ["Si", 0.996, 0.0013, 0.9992], ["Si", 0.1642, 0.3346, 1.0], ["Si", 0.334, 0.6638, 0.0008], ["Si", 0.3311, 0.1709, 0.9992], ["Si", 0.5016, 0.5063, 0.0012], ["Si", 0.6669, 0.838, 0.0005], ["Si", 0.4999, 0.0025, 0.001], ["Si", 0.6652, 0.3387, 0.0011], ["Si", 0.8315, 0.6659, 0.9976], ["Si", 0.8325, 0.1734, 0.0016], ["C", 0.1679, 0.6685, 0.0128], ["C", 0.3319, 0.0028, 0.0131], ["C", 0.1633, 0.1674, 0.0135], ["C", 0.3323, 0.4991, 0.0147], ["C", 0.4987, 0.8329, 0.0141], ["C", 0.4987, 0.3371, 0.0139], ["C", 0.6699, 0.6724, 0.0139], ["C", 0.831, 0.004, 0.0142], ["C", 0.6654, 0.1711, 0.0144], ["C", 0.8339, 0.5033, 0.0143], ["C", 0.0005, 0.8337, 0.0114], ["C", 0.9999, 0.3363, 0.0147], ["Si", 0.1669, 0.6675, 0.0557], ["Si", 0.3322, 0.0002, 0.0556], ["Si", 0.166, 0.1666, 0.0558], ["Si", 0.333, 0.4996, 0.0565], ["Si", 0.4997, 0.8328, 0.0564], ["Si", 0.4995, 0.3337, 0.0562], ["Si", 0.6679, 0.668, 0.0561], ["Si", 0.8329, 0.0005, 0.0564], ["Si", 0.6664, 0.1676, 0.0565], ["Si", 0.8336, 0.501, 0.0562], ["Si", 0.0004, 0.8331, 0.0549], ["Si", 0.0001, 0.3338, 0.0566], ["C", 0.1667, 0.5, 0.0701], ["C", 0.3333, 0.8333, 0.0701], ["C", 0.1667, 1.0, 0.0701], ["C", 0.3333, 0.3333, 0.0701], ["C", 0.5, 0.6667, 0.0701], ["C", 0.5, 0.1667, 0.0701], ["C", 0.6667, 0.5, 0.0701], ["C", 0.8333, 0.8333, 0.0701], ["C", 0.6667, 1.0, 0.0701], ["C", 0.8333, 0.3333, 0.0701], ["C", 0.0, 0.6667, 0.0701], ["C", 0.0, 0.1667, 0.0701], ["Si", 0.1667, 0.5, 0.1123], ["Si", 0.3333, 0.8333, 0.1123], ["Si", 0.1667, 1.0, 0.1123], ["Si", 0.3333, 0.3333, 0.1123], ["Si", 0.5, 0.6667, 0.1123], ["Si", 0.5, 0.1667, 0.1123], ["Si", 0.6667, 0.5, 0.1123], ["Si", 0.8333, 0.8333, 0.1123], ["Si", 0.6667, 1.0, 0.1123], ["Si", 0.8333, 0.3333, 0.1123], ["Si", 0.0, 0.6667, 0.1123], ["Si", 0.0, 0.1667, 0.1123], ["C", 0.1667, 0.6667, 0.1263], ["C", 0.3333, 0.0, 0.1263], ["C", 0.1667, 0.1667, 0.1263], ["C", 0.3333, 0.5, 0.1263], ["C", 0.5, 0.8333, 0.1263], ["C", 0.5, 0.3333, 0.1263], ["C", 0.6667, 0.6667, 0.1263], ["C", 0.8333, 0.0, 0.1263], ["C", 0.6667, 0.1667, 0.1263], ["C", 0.8333, 0.5, 0.1263], ["C", 0.0, 0.8333, 0.1263], ["C", 0.0, 0.3333, 0.1263], ["Si", 0.1667, 0.6667, 0.1684], ["Si", 0.3333, 0.0, 0.1684], ["Si", 0.1667, 0.1667, 0.1684], ["Si", 0.3333, 0.5, 0.1684], ["Si", 0.5, 0.8333, 0.1684], ["Si", 0.5, 0.3333, 0.1684], ["Si", 0.6667, 0.6667, 0.1684], ["Si", 0.8333, 0.0, 0.1684], ["Si", 0.6667, 0.1667, 0.1684], ["Si", 0.8333, 0.5, 0.1684], ["Si", 0.0, 0.8333, 0.1684], ["Si", 0.0, 0.3333, 0.1684], ["C", 1.0, 0.5, 0.1823], ["C", 0.1667, 0.8333, 0.1823], ["C", 0.0, 0.0, 0.1823], ["C", 0.1667, 0.3333, 0.1823], ["C", 0.3333, 0.6667, 0.1823], ["C", 0.3333, 0.1667, 0.1823], ["C", 0.5, 0.5, 0.1823], ["C", 0.6667, 0.8333, 0.1823], ["C", 0.5, 1.0, 0.1823], ["C", 0.6667, 0.3333, 0.1823], ["C", 0.8333, 0.6667, 0.1823], ["C", 0.8333, 0.1667, 0.1823], ["Si", 1.0, 0.5, 0.2245], ["Si", 0.1667, 0.8333, 0.2245], ["Si", 0.0, 0.0, 0.2245], ["Si", 0.1667, 0.3333, 0.2245], ["Si", 0.3333, 0.6667, 0.2245], ["Si", 0.3333, 0.1667, 0.2245], ["Si", 0.5, 0.5, 0.2245], ["Si", 0.6667, 0.8333, 0.2245], ["Si", 0.5, 1.0, 0.2245], ["Si", 0.6667, 0.3333, 0.2245], ["Si", 0.8333, 0.6667, 0.2245], ["Si", 0.8333, 0.1667, 0.2245], ["C", 0.1667, 0.6667, 0.2386], ["C", 0.3333, 0.0, 0.2386], ["C", 0.1667, 0.1667, 0.2386], ["C", 0.3333, 0.5, 0.2386], ["C", 0.5, 0.8333, 0.2386], ["C", 0.5, 0.3333, 0.2386], ["C", 0.6667, 0.6667, 0.2386], ["C", 0.8333, 0.0, 0.2386], ["C", 0.6667, 0.1667, 0.2386], ["C", 0.8333, 0.5, 0.2386], ["C", 0.0, 0.8333, 0.2386], ["C", 0.0, 0.3333, 0.2386], ["H", 0.1667, 0.6667, 0.2625], ["H", 0.3333, 0.0, 0.2625], ["H", 0.1667, 0.1667, 0.2625], ["H", 0.3333, 0.5, 0.2625], ["H", 0.5, 0.8333, 0.2625], ["H", 0.5, 0.3333, 0.2625], ["H", 0.6667, 0.6667, 0.2625], ["H", 0.8333, 0.0, 0.2625], ["H", 0.6667, 0.1667, 0.2625], ["H", 0.8333, 0.5, 0.2625], ["H", 0.0, 0.8333, 0.2625], ["H", 0.0, 0.3333, 0.2625], ["N", 0.9492, 0.5966, 0.8564], ["Al", 0.4953, 0.361, 0.6692], ["Al", 0.7308, 0.6013, 0.7744], ["O", 0.0935, 0.0493, 0.7939], ["Al", 0.8198, 0.492, 0.6658], ["Al", 0.0109, 0.0593, 0.8898], ["O", 0.344, 0.3894, 0.6907], ["N", 0.4776, 0.2694, 0.7097], ["O", 0.726, 0.0545, 0.8553], ["Al", 0.7987, 0.3293, 0.9421], ["Al", 0.4632, 0.4896, 0.892], ["O", 0.8617, 0.4947, 0.9189], ["O", 0.9371, 0.3223, 0.8756], ["O", 0.0207, 0.006, 0.6497], ["N", 0.4971, 0.3515, 0.9146], ["N", 0.7535, 0.8782, 0.8096], ["O", 0.1822, 0.7739, 0.8031], ["Al", 0.7173, 0.7128, 0.6733], ["O", 0.5164, 0.5305, 0.9648], ["Al", 0.0192, 0.2941, 0.8429], ["Al", 0.3007, 0.2734, 0.9317], ["O", 0.3642, 0.337, 0.793], ["Al", 0.3613, 0.533, 0.8389], ["Al", 0.0065, 0.3436, 0.6704], ["O", 0.505, 0.9969, 0.9653], ["O", 0.2208, 0.024, 0.7019], ["N", 0.9859, 0.4946, 0.6481], ["Al", 0.0286, 0.6555, 0.9358], ["Al", 0.2553, 0.166, 0.7737], ["O", 0.4439, 0.6327, 0.8059], ["Al", 0.8984, 0.9383, 0.7813], ["O", 0.3182, 0.5553, 0.7498], ["O", 0.8915, 0.8771, 0.8715], ["N", 0.1443, 0.5882, 0.9108], ["Al", 0.2017, 0.4942, 0.9388], ["N", 0.8611, 0.039, 0.7529], ["Al", 0.8323, 0.0228, 0.9475], ["O", 0.1628, 0.3459, 0.9636], ["O", 0.6693, 0.8509, 0.962], ["O", 0.8175, 0.6435, 0.9611], ["Al", 0.8707, 0.0196, 0.6736], ["O", 0.1704, 0.3746, 0.648], ["Al", 0.8313, 0.9662, 0.8441], ["Al", 0.8035, 0.4771, 0.8277], ["Al", 0.1098, 0.6193, 0.83], ["N", 0.1624, 0.1117, 0.9128], ["O", 0.5051, 0.9719, 0.6511], ["Al", 0.6456, 0.5101, 0.9394], ["O", 0.6071, 0.6333, 0.9152], ["O", 0.4953, 0.512, 0.6463], ["N", 0.5028, 0.9709, 0.8087], ["O", 0.3624, 0.0105, 0.9152], ["O", 0.6771, 0.5359, 0.69], ["O", 0.882, 0.8593, 0.6919], ["O", 0.0141, 0.352, 0.7515], ["Al", 0.4944, 0.3285, 0.8248], ["Al", 0.412, 0.5049, 0.7763], ["O", 0.1679, 0.4742, 0.8349], ["Al", 0.4064, 0.0833, 0.7209], ["O", 0.5668, 0.8249, 0.7566], ["O", 0.0796, 0.634, 0.7451], ["O", 0.8256, 0.656, 0.6468], ["Al", 0.5147, 0.1906, 0.9133], ["Al", 0.0078, 0.1905, 0.7353], ["O", 0.8629, 0.0644, 0.9093], ["N", 0.0369, 0.1344, 0.8505], ["O", 0.274, 0.7599, 0.8538], ["Al", 0.9947, 0.7843, 0.87], ["Al", 0.137, 0.655, 0.6671], ["O", 0.7793, 0.5128, 0.7453], ["Al", 0.5163, 0.0729, 0.7733], ["Al", 0.0318, 0.688, 0.7792], ["O", 0.3066, 0.6629, 0.6481], ["Al", 0.8884, 0.3352, 0.7815], ["N", 0.704, 0.851, 0.6489], ["Al", 0.0595, 0.8858, 0.6787], ["Al", 0.3747, 0.8859, 0.9403], ["O", 0.0037, 0.2009, 0.6958], ["Al", 0.2757, 0.219, 0.706], ["Al", 0.6084, 0.4486, 0.725], ["O", 0.6936, 0.2174, 0.7809], ["O", 0.9697, 0.0008, 0.9635], ["Al", 0.7819, 0.1531, 0.889], ["O", 0.6554, 0.3569, 0.6479], ["O", 0.4132, 0.6186, 0.873], ["O", 0.6663, 0.5026, 0.8087], ["O", 0.672, 0.3532, 0.9643], ["N", 0.1809, 0.8277, 0.9576], ["O", 0.9091, 0.7619, 0.7762], ["O", 0.3596, 0.2051, 0.649], ["Al", 0.1568, 0.0732, 0.8324], ["O", 0.1578, 0.8248, 0.649], ["O", 0.1654, 0.5275, 0.6949], ["Al", 0.3156, 0.698, 0.8877], ["O", 0.0445, 0.7943, 0.9082], ["O", 0.026, 0.7051, 0.6929], ["O", 0.3432, 0.65, 0.9633], ["O", 0.4347, 0.4186, 0.8513], ["O", 0.9945, 0.4913, 0.9634], ["O", 0.8621, 0.4159, 0.6979], ["Al", 0.6867, 0.9869, 0.7351], ["Al", 0.6841, 0.1438, 0.8228], ["N", 0.5026, 0.6976, 0.6924], ["O", 0.3268, 0.1815, 0.9633], ["Al", 0.3428, 0.5347, 0.6718], ["O", 0.1876, 0.2115, 0.7412], ["O", 0.3637, 0.0918, 0.7615], ["N", 0.684, 0.197, 0.9141], ["O", 0.3085, 0.4398, 0.9175], ["O", 0.6532, 0.2935, 0.8366], ["O", 0.349, 0.1321, 0.8254], ["Al", 0.5716, 0.8738, 0.6718], ["Al", 0.9276, 0.5695, 0.7203], ["O", 0.5336, 0.0309, 0.7352], ["Al", 0.4976, 0.6718, 0.7319], ["Al", 0.9696, 0.4951, 0.8882], ["Al", 0.1768, 0.9612, 0.9263], ["O", 0.1426, 0.9141, 0.8477], ["O", 0.7117, 0.996, 0.6966], ["Al", 0.1522, 0.52, 0.7352], ["Al", 0.57, 0.8315, 0.7976], ["Al", 0.5213, 0.6988, 0.9403], ["O", 0.8857, 0.2413, 0.8149], ["Al", 0.3095, 0.9147, 0.8285], ["N", 0.5687, 0.5627, 0.7517], ["N", 0.9467, 0.5131, 0.7997], ["O", 0.4438, 0.7944, 0.9177], ["O", 0.8719, 0.1759, 0.6487], ["O", 0.8309, 0.1791, 0.9641]]}, "structure_after_r2scan": {"lattice_angstrom": [[9.228, 5.328, 0.0], [-9.228, 5.328, 0.0], [0.0, 0.0, 44.852]], "sites_fractional": [["Si", 0.9969, 0.4967, 0.6095], ["Si", 0.166, 0.8329, 0.6116], ["Si", 0.0054, 0.0016, 0.6122], ["Si", 0.1671, 0.3387, 0.6118], ["Si", 0.3304, 0.6668, 0.6105], ["Si", 0.3373, 0.1722, 0.6129], ["Si", 0.5005, 0.5027, 0.6093], ["Si", 0.6749, 0.8351, 0.6111], ["Si", 0.5011, 0.9932, 0.6148], ["Si", 0.6633, 0.3333, 0.6104], ["Si", 0.8322, 0.6646, 0.6096], ["Si", 0.8394, 0.1669, 0.6116], ["C", 0.1656, 0.6676, 0.5967], ["C", 0.3357, 0.001, 0.5998], ["C", 0.1693, 0.1701, 0.5986], ["C", 0.3333, 0.502, 0.5968], ["C", 0.5018, 0.8314, 0.5979], ["C", 0.4999, 0.3347, 0.5962], ["C", 0.6681, 0.667, 0.5961], ["C", 0.8389, 0.0022, 0.5969], ["C", 0.667, 0.1647, 0.5997], ["C", 0.8313, 0.4981, 0.596], ["C", 0.0009, 0.8337, 0.5975], ["C", 0.0006, 0.3328, 0.5962], ["Si", 0.1666, 0.6671, 0.5548], ["Si", 0.3341, 0.0002, 0.5561], ["Si", 0.1669, 0.1674, 0.5557], ["Si", 0.333, 0.5003, 0.5548], ["Si", 0.5002, 0.833, 0.5555], ["Si", 0.4998, 0.3334, 0.5547], ["Si", 0.6668, 0.6667, 0.5545], ["Si", 0.8348, 0.0007, 0.5551], ["Si", 0.6664, 0.1657, 0.556], ["Si", 0.8326, 0.4994, 0.5544], ["Si", 0.0002, 0.8336, 0.5551], ["Si", 1.0, 0.3327, 0.5547], ["C", 0.1667, 0.5, 0.5409], ["C", 0.3333, 0.8333, 0.5409], ["C", 0.1667, 1.0, 0.5409], ["C", 0.3333, 0.3333, 0.5409], ["C", 0.5, 0.6667, 0.5409], ["C", 0.5, 0.1667, 0.5409], ["C", 0.6667, 0.5, 0.5409], ["C", 0.8333, 0.8333, 0.5409], ["C", 0.6667, 1.0, 0.5409], ["C", 0.8333, 0.3333, 0.5409], ["C", 0.0, 0.6667, 0.5409], ["C", 0.0, 0.1667, 0.5409], ["Si", 0.1667, 0.5, 0.4987], ["Si", 0.3333, 0.8333, 0.4987], ["Si", 0.1667, 1.0, 0.4987], ["Si", 0.3333, 0.3333, 0.4987], ["Si", 0.5, 0.6667, 0.4987], ["Si", 0.5, 0.1667, 0.4987], ["Si", 0.6667, 0.5, 0.4987], ["Si", 0.8333, 0.8333, 0.4987], ["Si", 0.6667, 1.0, 0.4987], ["Si", 0.8333, 0.3333, 0.4987], ["Si", 0.0, 0.6667, 0.4987], ["Si", 0.0, 0.1667, 0.4987], ["C", 0.1667, 0.6667, 0.4847], ["C", 0.3333, 0.0, 0.4847], ["C", 0.1667, 0.1667, 0.4847], ["C", 0.3333, 0.5, 0.4847], ["C", 0.5, 0.8333, 0.4847], ["C", 0.5, 0.3333, 0.4847], ["C", 0.6667, 0.6667, 0.4847], ["C", 0.8333, 0.0, 0.4847], ["C", 0.6667, 0.1667, 0.4847], ["C", 0.8333, 0.5, 0.4847], ["C", 0.0, 0.8333, 0.4847], ["C", 0.0, 0.3333, 0.4847], ["Si", 0.1667, 0.6667, 0.4426], ["Si", 0.3333, 0.0, 0.4426], ["Si", 0.1667, 0.1667, 0.4426], ["Si", 0.3333, 0.5, 0.4426], ["Si", 0.5, 0.8333, 0.4426], ["Si", 0.5, 0.3333, 0.4426], ["Si", 0.6667, 0.6667, 0.4426], ["Si", 0.8333, 0.0, 0.4426], ["Si", 0.6667, 0.1667, 0.4426], ["Si", 0.8333, 0.5, 0.4426], ["Si", 0.0, 0.8333, 0.4426], ["Si", 0.0, 0.3333, 0.4426], ["C", 1.0, 0.5, 0.4287], ["C", 0.1667, 0.8333, 0.4287], ["C", 0.0, 0.0, 0.4287], ["C", 0.1667, 0.3333, 0.4287], ["C", 0.3333, 0.6667, 0.4287], ["C", 0.3333, 0.1667, 0.4287], ["C", 0.5, 0.5, 0.4287], ["C", 0.6667, 0.8333, 0.4287], ["C", 0.5, 1.0, 0.4287], ["C", 0.6667, 0.3333, 0.4287], ["C", 0.8333, 0.6667, 0.4287], ["C", 0.8333, 0.1667, 0.4287], ["Si", 1.0, 0.5, 0.3864], ["Si", 0.1667, 0.8333, 0.3864], ["Si", 0.0, 0.0, 0.3864], ["Si", 0.1667, 0.3333, 0.3864], ["Si", 0.3333, 0.6667, 0.3864], ["Si", 0.3333, 0.1667, 0.3864], ["Si", 0.5, 0.5, 0.3864], ["Si", 0.6667, 0.8333, 0.3864], ["Si", 0.5, 1.0, 0.3864], ["Si", 0.6667, 0.3333, 0.3864], ["Si", 0.8333, 0.6667, 0.3864], ["Si", 0.8333, 0.1667, 0.3864], ["C", 0.1667, 0.6667, 0.3724], ["C", 0.3333, 0.0, 0.3724], ["C", 0.1667, 0.1667, 0.3724], ["C", 0.3333, 0.5, 0.3724], ["C", 0.5, 0.8333, 0.3724], ["C", 0.5, 0.3333, 0.3724], ["C", 0.6667, 0.6667, 0.3724], ["C", 0.8333, 0.0, 0.3724], ["C", 0.6667, 0.1667, 0.3724], ["C", 0.8333, 0.5, 0.3724], ["C", 0.0, 0.8333, 0.3724], ["C", 0.0, 0.3333, 0.3724], ["H", 0.1667, 0.6667, 0.3485], ["H", 0.3333, 0.0, 0.3485], ["H", 0.1667, 0.1667, 0.3485], ["H", 0.3333, 0.5, 0.3485], ["H", 0.5, 0.8333, 0.3485], ["H", 0.5, 0.3333, 0.3485], ["H", 0.6667, 0.6667, 0.3485], ["H", 0.8333, 0.0, 0.3485], ["H", 0.6667, 0.1667, 0.3485], ["H", 0.8333, 0.5, 0.3485], ["H", 0.0, 0.8333, 0.3485], ["H", 0.0, 0.3333, 0.3485], ["Si", 0.9972, 0.497, 0.0008], ["Si", 0.1692, 0.8312, 0.9963], ["Si", 0.9959, 0.9983, 0.9991], ["Si", 0.1626, 0.3312, 0.0002], ["Si", 0.3329, 0.6601, 0.0006], ["Si", 0.3302, 0.1673, 0.999], ["Si", 0.5004, 0.5025, 0.0011], ["Si", 0.6658, 0.834, 0.0005], ["Si", 0.4986, 0.9985, 0.0005], ["Si", 0.6644, 0.3346, 0.0009], ["Si", 0.8299, 0.6616, 0.9974], ["Si", 0.8321, 0.1695, 0.0015], ["C", 0.167, 0.6649, 0.0127], ["C", 0.3312, 0.9996, 0.0128], ["C", 0.1628, 0.1646, 0.0135], ["C", 0.3316, 0.4962, 0.0146], ["C", 0.498, 0.8299, 0.014], ["C", 0.4982, 0.3339, 0.0137], ["C", 0.6686, 0.669, 0.0138], ["C", 0.8304, 0.0006, 0.0141], ["C", 0.6645, 0.1672, 0.0141], ["C", 0.8323, 0.4998, 0.0143], ["C", 0.9997, 0.8304, 0.011], ["C", 0.9983, 0.3329, 0.0148], ["Si", 0.1668, 0.6667, 0.0556], ["Si", 0.3321, 0.9995, 0.0554], ["Si", 0.1659, 0.166, 0.0557], ["Si", 0.3329, 0.4991, 0.0564], ["Si", 0.4994, 0.8322, 0.0562], ["Si", 0.4995, 0.3333, 0.056], ["Si", 0.6677, 0.6675, 0.056], ["Si", 0.8327, 0.9999, 0.0563], ["Si", 0.6662, 0.167, 0.0563], ["Si", 0.8333, 0.5004, 0.0561], ["Si", 0.0002, 0.8324, 0.0547], ["Si", 0.9997, 0.3332, 0.0565], ["C", 0.1667, 0.5, 0.0701], ["C", 0.3333, 0.8333, 0.0701], ["C", 0.1667, 1.0, 0.0701], ["C", 0.3333, 0.3333, 0.0701], ["C", 0.5, 0.6667, 0.0701], ["C", 0.5, 0.1667, 0.0701], ["C", 0.6667, 0.5, 0.0701], ["C", 0.8333, 0.8333, 0.0701], ["C", 0.6667, 1.0, 0.0701], ["C", 0.8333, 0.3333, 0.0701], ["C", 0.0, 0.6667, 0.0701], ["C", 0.0, 0.1667, 0.0701], ["Si", 0.1667, 0.5, 0.1123], ["Si", 0.3333, 0.8333, 0.1123], ["Si", 0.1667, 1.0, 0.1123], ["Si", 0.3333, 0.3333, 0.1123], ["Si", 0.5, 0.6667, 0.1123], ["Si", 0.5, 0.1667, 0.1123], ["Si", 0.6667, 0.5, 0.1123], ["Si", 0.8333, 0.8333, 0.1123], ["Si", 0.6667, 1.0, 0.1123], ["Si", 0.8333, 0.3333, 0.1123], ["Si", 0.0, 0.6667, 0.1123], ["Si", 0.0, 0.1667, 0.1123], ["C", 0.1667, 0.6667, 0.1263], ["C", 0.3333, 0.0, 0.1263], ["C", 0.1667, 0.1667, 0.1263], ["C", 0.3333, 0.5, 0.1263], ["C", 0.5, 0.8333, 0.1263], ["C", 0.5, 0.3333, 0.1263], ["C", 0.6667, 0.6667, 0.1263], ["C", 0.8333, 0.0, 0.1263], ["C", 0.6667, 0.1667, 0.1263], ["C", 0.8333, 0.5, 0.1263], ["C", 0.0, 0.8333, 0.1263], ["C", 0.0, 0.3333, 0.1263], ["Si", 0.1667, 0.6667, 0.1684], ["Si", 0.3333, 0.0, 0.1684], ["Si", 0.1667, 0.1667, 0.1684], ["Si", 0.3333, 0.5, 0.1684], ["Si", 0.5, 0.8333, 0.1684], ["Si", 0.5, 0.3333, 0.1684], ["Si", 0.6667, 0.6667, 0.1684], ["Si", 0.8333, 0.0, 0.1684], ["Si", 0.6667, 0.1667, 0.1684], ["Si", 0.8333, 0.5, 0.1684], ["Si", 0.0, 0.8333, 0.1684], ["Si", 0.0, 0.3333, 0.1684], ["C", 1.0, 0.5, 0.1823], ["C", 0.1667, 0.8333, 0.1823], ["C", 0.0, 0.0, 0.1823], ["C", 0.1667, 0.3333, 0.1823], ["C", 0.3333, 0.6667, 0.1823], ["C", 0.3333, 0.1667, 0.1823], ["C", 0.5, 0.5, 0.1823], ["C", 0.6667, 0.8333, 0.1823], ["C", 0.5, 1.0, 0.1823], ["C", 0.6667, 0.3333, 0.1823], ["C", 0.8333, 0.6667, 0.1823], ["C", 0.8333, 0.1667, 0.1823], ["Si", 1.0, 0.5, 0.2245], ["Si", 0.1667, 0.8333, 0.2245], ["Si", 0.0, 0.0, 0.2245], ["Si", 0.1667, 0.3333, 0.2245], ["Si", 0.3333, 0.6667, 0.2245], ["Si", 0.3333, 0.1667, 0.2245], ["Si", 0.5, 0.5, 0.2245], ["Si", 0.6667, 0.8333, 0.2245], ["Si", 0.5, 1.0, 0.2245], ["Si", 0.6667, 0.3333, 0.2245], ["Si", 0.8333, 0.6667, 0.2245], ["Si", 0.8333, 0.1667, 0.2245], ["C", 0.1667, 0.6667, 0.2386], ["C", 0.3333, 0.0, 0.2386], ["C", 0.1667, 0.1667, 0.2386], ["C", 0.3333, 0.5, 0.2386], ["C", 0.5, 0.8333, 0.2386], ["C", 0.5, 0.3333, 0.2386], ["C", 0.6667, 0.6667, 0.2386], ["C", 0.8333, 0.0, 0.2386], ["C", 0.6667, 0.1667, 0.2386], ["C", 0.8333, 0.5, 0.2386], ["C", 0.0, 0.8333, 0.2386], ["C", 0.0, 0.3333, 0.2386], ["H", 0.1667, 0.6667, 0.2625], ["H", 0.3333, 0.0, 0.2625], ["H", 0.1667, 0.1667, 0.2625], ["H", 0.3333, 0.5, 0.2625], ["H", 0.5, 0.8333, 0.2625], ["H", 0.5, 0.3333, 0.2625], ["H", 0.6667, 0.6667, 0.2625], ["H", 0.8333, 0.0, 0.2625], ["H", 0.6667, 0.1667, 0.2625], ["H", 0.8333, 0.5, 0.2625], ["H", 0.0, 0.8333, 0.2625], ["H", 0.0, 0.3333, 0.2625], ["N", 0.9474, 0.5759, 0.8558], ["Al", 0.4954, 0.3524, 0.6685], ["Al", 0.7267, 0.5787, 0.7738], ["O", 0.0913, 0.0295, 0.793], ["Al", 0.8203, 0.4878, 0.6653], ["Al", 0.0079, 0.0387, 0.8894], ["O", 0.3431, 0.3782, 0.6904], ["N", 0.4752, 0.2536, 0.7083], ["O", 0.7238, 0.0348, 0.855], ["Al", 0.798, 0.3181, 0.9422], ["Al", 0.4631, 0.4734, 0.8917], ["O", 0.8625, 0.4806, 0.9183], ["O", 0.9361, 0.3041, 0.8749], ["O", 0.016, 0.9975, 0.6493], ["N", 0.4981, 0.3363, 0.9141], ["N", 0.7513, 0.8601, 0.8089], ["O", 0.1795, 0.7516, 0.8023], ["Al", 0.7084, 0.7008, 0.673], ["O", 0.5157, 0.5251, 0.9645], ["Al", 0.0165, 0.2728, 0.8423], ["Al", 0.3015, 0.2545, 0.9302], ["O", 0.3586, 0.3167, 0.7924], ["Al", 0.3593, 0.5123, 0.8384], ["Al", 0.9965, 0.3348, 0.6706], ["O", 0.5018, 0.9881, 0.9649], ["O", 0.2181, 0.0082, 0.7011], ["N", 0.9842, 0.4887, 0.6475], ["Al", 0.0284, 0.6395, 0.9357], ["Al", 0.2503, 0.1481, 0.7724], ["O", 0.4419, 0.6128, 0.8056], ["Al", 0.8951, 0.9192, 0.7804], ["O", 0.3158, 0.5373, 0.7494], ["O", 0.8885, 0.8563, 0.871], ["N", 0.1446, 0.5716, 0.9105], ["Al", 0.2064, 0.4828, 0.9385], ["N", 0.8588, 0.0208, 0.752], ["Al", 0.8315, 0.0157, 0.9475], ["O", 0.1573, 0.3406, 0.9641], ["O", 0.6693, 0.8443, 0.9618], ["O", 0.8135, 0.6349, 0.9609], ["Al", 0.8668, 0.0097, 0.6728], ["O", 0.1675, 0.3692, 0.6481], ["Al", 0.828, 0.9449, 0.8437], ["Al", 0.8003, 0.4546, 0.8274], ["Al", 0.1066, 0.5976, 0.8293], ["N", 0.1634, 0.0927, 0.9113], ["O", 0.5028, 0.9643, 0.6508], ["Al", 0.6428, 0.4968, 0.9398], ["O", 0.6059, 0.6185, 0.9147], ["O", 0.4954, 0.5057, 0.6463], ["N", 0.4985, 0.9494, 0.808], ["O", 0.3637, 0.9932, 0.9145], ["O", 0.6764, 0.5231, 0.6898], ["O", 0.8768, 0.8476, 0.6912], ["O", 0.0122, 0.3348, 0.7509], ["Al", 0.4911, 0.3066, 0.8248], ["Al", 0.4087, 0.4853, 0.7758], ["O", 0.1659, 0.4528, 0.8339], ["Al", 0.4035, 0.0684, 0.7201], ["O", 0.5649, 0.807, 0.7562], ["O", 0.0759, 0.6154, 0.7446], ["O", 0.8221, 0.6495, 0.6465], ["Al", 0.5153, 0.1745, 0.9135], ["Al", 0.0049, 0.173, 0.7343], ["O", 0.8626, 0.049, 0.909], ["N", 0.0333, 0.1124, 0.8498], ["O", 0.2714, 0.7392, 0.8532], ["Al", 0.9924, 0.7636, 0.8693], ["Al", 0.1355, 0.6457, 0.6666], ["O", 0.7744, 0.4902, 0.7445], ["Al", 0.5106, 0.0522, 0.7727], ["Al", 0.0275, 0.6667, 0.7788], ["O", 0.3059, 0.6564, 0.6481], ["Al", 0.8852, 0.3132, 0.7809], ["N", 0.701, 0.8434, 0.6486], ["Al", 0.0518, 0.8715, 0.6782], ["Al", 0.3738, 0.868, 0.9405], ["O", 0.9994, 0.1892, 0.6951], ["Al", 0.2743, 0.2046, 0.7044], ["Al", 0.6045, 0.4306, 0.7243], ["O", 0.6904, 0.194, 0.7801], ["O", 0.9696, 0.997, 0.9635], ["Al", 0.7806, 0.1363, 0.8886], ["O", 0.6558, 0.3518, 0.6474], ["O", 0.4094, 0.5982, 0.8725], ["O", 0.6624, 0.4784, 0.8081], ["O", 0.6705, 0.3451, 0.9638], ["N", 0.1799, 0.8164, 0.9571], ["O", 0.9044, 0.7401, 0.7756], ["O", 0.3578, 0.1987, 0.6486], ["Al", 0.1542, 0.0522, 0.8316], ["O", 0.1519, 0.8151, 0.649], ["O", 0.1656, 0.5191, 0.6948], ["Al", 0.3156, 0.6814, 0.8872], ["O", 0.0453, 0.7757, 0.9073], ["O", 0.0152, 0.6868, 0.6923], ["O", 0.3436, 0.6459, 0.9629], ["O", 0.434, 0.3997, 0.8511], ["O", 0.9893, 0.4857, 0.9638], ["O", 0.8647, 0.399, 0.6964], ["Al", 0.6832, 0.9696, 0.7347], ["Al", 0.681, 0.1214, 0.8221], ["N", 0.5025, 0.6858, 0.692], ["O", 0.3263, 0.1753, 0.9632], ["Al", 0.3372, 0.5215, 0.6714], ["O", 0.1848, 0.1941, 0.7398], ["O", 0.3613, 0.0764, 0.7607], ["N", 0.686, 0.1845, 0.9137], ["O", 0.3066, 0.4204, 0.9173], ["O", 0.6501, 0.2708, 0.8361], ["O", 0.347, 0.1118, 0.8253], ["Al", 0.5679, 0.8642, 0.6715], ["Al", 0.9241, 0.5494, 0.7198], ["O", 0.5257, 0.0101, 0.7344], ["Al", 0.4954, 0.6541, 0.7314], ["Al", 0.9691, 0.4769, 0.888], ["Al", 0.1773, 0.9425, 0.9251], ["O", 0.1383, 0.8916, 0.8465], ["O", 0.7089, 0.9857, 0.6962], ["Al", 0.1506, 0.5033, 0.7348], ["Al", 0.5667, 0.8113, 0.7971], ["Al", 0.5258, 0.6888, 0.9402], ["O", 0.883, 0.2205, 0.8144], ["Al", 0.3066, 0.8927, 0.8278], ["N", 0.5658, 0.5439, 0.7512], ["N", 0.943, 0.4915, 0.7991], ["O", 0.4451, 0.7797, 0.9168], ["O", 0.8682, 0.169, 0.6482], ["O", 0.8308, 0.1733, 0.9638]]}, "definitions": "The barrier for holes is the channel's valence edge less the insulator's, and that for electrons is the insulator's conduction edge less the channel's. By our own rule, the glass's valence edge passes over one filled level for every 20 anions, which in oxides usually puts it 0.2 to 0.7 eV under the highest, and with nitrogen can put it further. Its conduction edge passes over up to as many empty levels that are spread over fewer than ten atoms.", "run_times": ["r²SCAN and HSE06 on the channel's crystal (8 atoms): 8 s on 16 vCPUs (Intel Xeon).", "melt, quench and vibrations of the glass with PET-MAD, 6 runs (130 atoms): 1,934 to 3,005 s each on 4 vCPUs (AMD EPYC).", "r²SCAN relaxation of the glass in the DFT code, 6 runs (130 atoms): 76 to 394 s each on 16 vCPUs (AMD EPYC, Intel Xeon).", "levels of the glass in the DFT code, once with HSE06 and twice with dielectric-dependent PBE0, 6 runs (130 atoms): 138 to 437 s each on 16 vCPUs (AMD EPYC, Intel Xeon).", "melt and quench of the insulator on the channel with PET-MAD, 10 runs (297 atoms): 1,316 to 2,734 s each on 16 vCPUs (AMD EPYC).", "r²SCAN relaxation of the stack in the DFT code, 10 runs (393 atoms): 137 to 563 s each on 16 vCPUs (AMD EPYC, Intel Xeon)."]}